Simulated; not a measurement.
{"series": "On surfaces of AlF₃, SiHCl(CH₃)₂ hands one H to a metal atom, and leaves with one of the surface's halogen atoms", "what_changes": "the face or the site", "about": "These values are gathered from the members' own records, and the series may have further members that aren't given here. A pair of members is compared in the methods that have both. The methods disagree on it if two put it in opposite orders, each by more than any stated margin, and it's otherwise too close to tell if one is within that margin. Signs are counted likewise. A percentage is null where the mean size is within the margin. Agreement between methods doesn't show that they're right.", "quantities": [{"quantity": "the barrier from the lowest earlier minimum on the surface to the saddle, in eV", "methods_and_checks": ["A model of a step in thermal atomic layer etching. Materials and reagents are varied systematically, so this pair needn't be a known or workable etch. A star marks what is bound to the surface. Each gas is the one written molecule, though some would condense or form dimers, as those of Al and Ga do strongly. Plane-wave PAW DFT on slabs in the DFT code, with no zero-point terms. A learned potential proposed the structures, r²SCAN+rVV10 converged them, and any other method is a single point on those. This sort missed our check against the temperatures at which chlorosilanes begin to exchange Cl for F on fluoride powders, which tests only an order. Over 14 cases, the path's highest point over the free reagent in r²SCAN+rVV10 put 16 of 22 like pairs (73%) in the measured order, where the mark was 75% and chance gives 50%. No other reagent or sort of surface was tested. Si(CH₃)₄, which doesn't react, lay above SiCl₄ on 5 of the 5 fluorides that have both values, where the mark was 5 of 6. No single step's measured barrier was found. RPBE has no dispersion term, so can put a state that dispersion binds, as it does a large adsorbed molecule, far too high. The methods' agreement is therefore also counted without it. A search with twice the effort and another seed led DFT to a highest saddle or a product over 0.1 eV lower in 8 of 28 repeated cases (by up to 1.19 eV), and to another sort of outcome in 3. On bare oxides alone, it found a lower one in 4 of 7. "], "members": [{"member": "α-AlF₃(01-12) at its fivefold site", "note": "F* + SiHCl(CH₃)₂ → H* + SiFCl(CH₃)₂. Si goes to a terminal F that isn't bonded to that Al atom. In r²SCAN+rVV10 this path's own products lie 1.5 eV above the saddle. Its own record lists a doubt.", "r²SCAN+rVV10": 0.81, "HSE06-D3(BJ)": 0.82, "rev-vdW-DF2": 0.78, "RPBE": 0.86, "ωB97M-V": 0.81}, {"member": "α-AlF₃(01-12) at its sixfold site", "note": "F* + SiHCl(CH₃)₂ → H* + SiFCl(CH₃)₂. Si goes to a terminal F of the same Al atom. The path starts after a move of one of the surface's F, whose barrier is unknown. In r²SCAN+rVV10 this path's own products lie 0.6 eV above the saddle. Its own record lists a doubt. It counts from the gas bound at another site.", "r²SCAN+rVV10": 1.02, "HSE06-D3(BJ)": 1.01, "rev-vdW-DF2": 0.94, "RPBE": 0.93, "ωB97M-V": 1.07}, {"member": "α-AlF₃(01-12) with one added AlF₃ unit", "note": "No reliable value was found."}], "agreement": {"margin": 0.03, "all methods but RPBE": {"on_each_member's_sign": {"agree": 2, "disagree": 0}, "on_each_pair's_order": {"agree": 1, "disagree": 0}}, "all methods": {"on_each_member's_sign": {"agree": 2, "disagree": 0}, "on_each_pair's_order": {"agree": 1, "disagree": 0}}, "HSE06-D3(BJ) against r²SCAN+rVV10": {"on_each_member's_sign": {"agree": 2, "disagree": 0}, "on_each_pair's_order": {"agree": 1, "disagree": 0}, "mean_difference": 0.0, "mean_absolute_difference_as_percent_of_the_mean_size": 1.1, "mean_absolute_difference_in_changes_between_members_as_percent_of_their_mean_size": 9.5}, "rev-vdW-DF2 against r²SCAN+rVV10": {"on_each_member's_sign": {"agree": 2, "disagree": 0}, "on_each_pair's_order": {"agree": 1, "disagree": 0}, "mean_difference": -0.055, "mean_absolute_difference_as_percent_of_the_mean_size": 6.0, "mean_absolute_difference_in_changes_between_members_as_percent_of_their_mean_size": 23.8}, "ωB97M-V against r²SCAN+rVV10": {"on_each_member's_sign": {"agree": 2, "disagree": 0}, "on_each_pair's_order": {"agree": 1, "disagree": 0}, "mean_difference": 0.025, "mean_absolute_difference_as_percent_of_the_mean_size": 2.7, "mean_absolute_difference_in_changes_between_members_as_percent_of_their_mean_size": 23.8}, "RPBE against r²SCAN+rVV10": {"on_each_member's_sign": {"agree": 2, "disagree": 0}, "on_each_pair's_order": {"agree": 1, "disagree": 0}, "mean_difference": -0.02, "mean_absolute_difference_as_percent_of_the_mean_size": 7.7, "mean_absolute_difference_in_changes_between_members_as_percent_of_their_mean_size": 66.7}}}, {"quantity": "the saddle's energy from the gas, in eV", "methods_and_checks": ["A model of a step in thermal atomic layer etching. Materials and reagents are varied systematically, so this pair needn't be a known or workable etch. A star marks what is bound to the surface. Each gas is the one written molecule, though some would condense or form dimers, as those of Al and Ga do strongly. Plane-wave PAW DFT on slabs in the DFT code, with no zero-point terms. A learned potential proposed the structures, r²SCAN+rVV10 converged them, and any other method is a single point on those. This sort missed our check against the temperatures at which chlorosilanes begin to exchange Cl for F on fluoride powders, which tests only an order. Over 14 cases, the path's highest point over the free reagent in r²SCAN+rVV10 put 16 of 22 like pairs (73%) in the measured order, where the mark was 75% and chance gives 50%. No other reagent or sort of surface was tested. Si(CH₃)₄, which doesn't react, lay above SiCl₄ on 5 of the 5 fluorides that have both values, where the mark was 5 of 6. No single step's measured barrier was found. RPBE has no dispersion term, so can put a state that dispersion binds, as it does a large adsorbed molecule, far too high. The methods' agreement is therefore also counted without it. A search with twice the effort and another seed led DFT to a highest saddle or a product over 0.1 eV lower in 8 of 28 repeated cases (by up to 1.19 eV), and to another sort of outcome in 3. On bare oxides alone, it found a lower one in 4 of 7. "], "members": [{"member": "α-AlF₃(01-12) at its fivefold site", "note": "F* + SiHCl(CH₃)₂ → H* + SiFCl(CH₃)₂. Si goes to a terminal F that isn't bonded to that Al atom. In r²SCAN+rVV10 this path's own products lie 1.5 eV above the saddle. Its own record lists a doubt.", "r²SCAN+rVV10": -0.26, "HSE06-D3(BJ)": -0.21, "rev-vdW-DF2": -0.14, "RPBE": 0.77, "ωB97M-V": -0.21}, {"member": "α-AlF₃(01-12) at its sixfold site", "note": "F* + SiHCl(CH₃)₂ → H* + SiFCl(CH₃)₂. Si goes to a terminal F of the same Al atom. The path starts after a move of one of the surface's F, whose barrier is unknown. In r²SCAN+rVV10 this path's own products lie 0.6 eV above the saddle. Its own record lists a doubt.", "r²SCAN+rVV10": -0.09, "HSE06-D3(BJ)": -0.03, "rev-vdW-DF2": 0.01, "RPBE": 0.88, "ωB97M-V": -0.03}, {"member": "α-AlF₃(01-12) with one added AlF₃ unit", "note": "No reliable value was found."}], "agreement": {"margin": 0.03, "all methods but RPBE": {"on_each_member's_sign": {"agree": 1, "disagree": 0, "too_close_to_tell": 1}, "on_each_pair's_order": {"agree": 1, "disagree": 0}}, "all methods": {"on_each_member's_sign": {"agree": 0, "disagree": 2}, "on_each_pair's_order": {"agree": 1, "disagree": 0}}, "HSE06-D3(BJ) against r²SCAN+rVV10": {"on_each_member's_sign": {"agree": 1, "disagree": 0, "too_close_to_tell": 1}, "on_each_pair's_order": {"agree": 1, "disagree": 0}, "mean_difference": 0.055, "mean_absolute_difference_as_percent_of_the_mean_size": 31.4, "mean_absolute_difference_in_changes_between_members_as_percent_of_their_mean_size": 5.9}, "rev-vdW-DF2 against r²SCAN+rVV10": {"on_each_member's_sign": {"agree": 1, "disagree": 0, "too_close_to_tell": 1}, "on_each_pair's_order": {"agree": 1, "disagree": 0}, "mean_difference": 0.11, "mean_absolute_difference_as_percent_of_the_mean_size": 62.9, "mean_absolute_difference_in_changes_between_members_as_percent_of_their_mean_size": 11.8}, "ωB97M-V against r²SCAN+rVV10": {"on_each_member's_sign": {"agree": 1, "disagree": 0, "too_close_to_tell": 1}, "on_each_pair's_order": {"agree": 1, "disagree": 0}, "mean_difference": 0.055, "mean_absolute_difference_as_percent_of_the_mean_size": 31.4, "mean_absolute_difference_in_changes_between_members_as_percent_of_their_mean_size": 5.9}, "RPBE against r²SCAN+rVV10": {"on_each_member's_sign": {"agree": 0, "disagree": 2}, "on_each_pair's_order": {"agree": 1, "disagree": 0}, "mean_difference": 1.0, "mean_absolute_difference_as_percent_of_the_mean_size": 571.4, "mean_absolute_difference_in_changes_between_members_as_percent_of_their_mean_size": 35.3}}}, {"quantity": "the adsorption energy, in eV", "methods_and_checks": ["A model of a step in thermal atomic layer etching. Materials and reagents are varied systematically, so this pair needn't be a known or workable etch. A star marks what is bound to the surface. Each gas is the one written molecule, though some would condense or form dimers, as those of Al and Ga do strongly. Plane-wave PAW DFT on slabs in the DFT code, with no zero-point terms. A learned potential proposed the structures, r²SCAN+rVV10 converged them, and any other method is a single point on those. This sort missed our check against the temperatures at which chlorosilanes begin to exchange Cl for F on fluoride powders, which tests only an order. Over 14 cases, the path's highest point over the free reagent in r²SCAN+rVV10 put 16 of 22 like pairs (73%) in the measured order, where the mark was 75% and chance gives 50%. No other reagent or sort of surface was tested. Si(CH₃)₄, which doesn't react, lay above SiCl₄ on 5 of the 5 fluorides that have both values, where the mark was 5 of 6. No single step's measured barrier was found. RPBE has no dispersion term, so can put a state that dispersion binds, as it does a large adsorbed molecule, far too high. The methods' agreement is therefore also counted without it. A search with twice the effort and another seed led DFT to a highest saddle or a product over 0.1 eV lower in 8 of 28 repeated cases (by up to 1.19 eV), and to another sort of outcome in 3. On bare oxides alone, it found a lower one in 4 of 7. "], "members": [{"member": "α-AlF₃(01-12) at its fivefold site", "note": "F* + SiHCl(CH₃)₂ → H* + SiFCl(CH₃)₂. Its own record lists a doubt.", "r²SCAN+rVV10": -1.08, "HSE06-D3(BJ)": -1.03, "rev-vdW-DF2": -0.92, "RPBE": -0.08, "ωB97M-V": -1.02}, {"member": "α-AlF₃(01-12) at its sixfold site", "note": "F* + SiHCl(CH₃)₂ → H* + SiFCl(CH₃)₂. Its own record lists a doubt.", "r²SCAN+rVV10": -1.11, "HSE06-D3(BJ)": -1.04, "rev-vdW-DF2": -0.93, "RPBE": -0.05, "ωB97M-V": -1.1}, {"member": "α-AlF₃(01-12) with one added AlF₃ unit", "note": "F* + SiHCl(CH₃)₂ → H* + SiFCl(CH₃)₂. Its own record lists a doubt.", "r²SCAN+rVV10": -1.08, "HSE06-D3(BJ)": -1.03, "rev-vdW-DF2": -0.91, "RPBE": 0.04, "ωB97M-V": -1.07}], "agreement": {"margin": 0.03, "all methods but RPBE": {"on_each_member's_sign": {"agree": 3, "disagree": 0}, "on_each_pair's_order": {"agree": 0, "disagree": 0, "too_close_to_tell": 3}}, "all methods": {"on_each_member's_sign": {"agree": 2, "disagree": 1}, "on_each_pair's_order": {"agree": 0, "disagree": 1, "too_close_to_tell": 2}}, "HSE06-D3(BJ) against r²SCAN+rVV10": {"on_each_member's_sign": {"agree": 3, "disagree": 0}, "on_each_pair's_order": {"agree": 0, "disagree": 0, "too_close_to_tell": 3}, "mean_difference": 0.0567, "mean_absolute_difference_as_percent_of_the_mean_size": 5.2, "mean_absolute_difference_in_changes_between_members_as_percent_of_their_mean_size": null}, "rev-vdW-DF2 against r²SCAN+rVV10": {"on_each_member's_sign": {"agree": 3, "disagree": 0}, "on_each_pair's_order": {"agree": 0, "disagree": 0, "too_close_to_tell": 3}, "mean_difference": 0.17, "mean_absolute_difference_as_percent_of_the_mean_size": 15.6, "mean_absolute_difference_in_changes_between_members_as_percent_of_their_mean_size": null}, "ωB97M-V against r²SCAN+rVV10": {"on_each_member's_sign": {"agree": 3, "disagree": 0}, "on_each_pair's_order": {"agree": 0, "disagree": 0, "too_close_to_tell": 3}, "mean_difference": 0.0267, "mean_absolute_difference_as_percent_of_the_mean_size": 2.4, "mean_absolute_difference_in_changes_between_members_as_percent_of_their_mean_size": null}, "RPBE against r²SCAN+rVV10": {"on_each_member's_sign": {"agree": 2, "disagree": 1}, "on_each_pair's_order": {"agree": 0, "disagree": 0, "too_close_to_tell": 3}, "mean_difference": 1.06, "mean_absolute_difference_as_percent_of_the_mean_size": 97.2, "mean_absolute_difference_in_changes_between_members_as_percent_of_their_mean_size": null}}}, {"quantity": "the reaction energy, in eV", "methods_and_checks": ["A model of a step in thermal atomic layer etching. Materials and reagents are varied systematically, so this pair needn't be a known or workable etch. A star marks what is bound to the surface. Each gas is the one written molecule, though some would condense or form dimers, as those of Al and Ga do strongly. Plane-wave PAW DFT on slabs in the DFT code, with no zero-point terms. A learned potential proposed the structures, r²SCAN+rVV10 converged them, and any other method is a single point on those. This sort missed our check against the temperatures at which chlorosilanes begin to exchange Cl for F on fluoride powders, which tests only an order. Over 14 cases, the path's highest point over the free reagent in r²SCAN+rVV10 put 16 of 22 like pairs (73%) in the measured order, where the mark was 75% and chance gives 50%. No other reagent or sort of surface was tested. Si(CH₃)₄, which doesn't react, lay above SiCl₄ on 5 of the 5 fluorides that have both values, where the mark was 5 of 6. No single step's measured barrier was found. RPBE has no dispersion term, so can put a state that dispersion binds, as it does a large adsorbed molecule, far too high. The methods' agreement is therefore also counted without it. A search with twice the effort and another seed led DFT to a highest saddle or a product over 0.1 eV lower in 8 of 28 repeated cases (by up to 1.19 eV), and to another sort of outcome in 3. On bare oxides alone, it found a lower one in 4 of 7. "], "members": [{"member": "α-AlF₃(01-12) at its fivefold site", "note": "F* + SiHCl(CH₃)₂ → H* + SiFCl(CH₃)₂. The surface after is in the lowest form that was found with the ligand on that atom, and not the path's own. Its own record lists a doubt. ", "r²SCAN+rVV10": 0.92, "rev-vdW-DF2": 0.77, "RPBE": 0.62, "HSE06-D3(BJ)": 0.83, "ωB97M-V": 0.89}, {"member": "α-AlF₃(01-12) at its sixfold site", "note": "F* + SiHCl(CH₃)₂ → H* + SiFCl(CH₃)₂. Its own record lists a doubt.", "r²SCAN+rVV10": 0.5, "HSE06-D3(BJ)": 0.49, "rev-vdW-DF2": 0.44, "RPBE": 0.44, "ωB97M-V": 0.46}, {"member": "α-AlF₃(01-12) with one added AlF₃ unit", "note": "F* + SiHCl(CH₃)₂ → H* + SiFCl(CH₃)₂. Its own record lists a doubt.", "r²SCAN+rVV10": 0.28, "HSE06-D3(BJ)": 0.28, "rev-vdW-DF2": 0.23, "RPBE": 0.26, "ωB97M-V": 0.24}], "agreement": {"margin": 0.03, "all methods but RPBE": {"on_each_member's_sign": {"agree": 3, "disagree": 0}, "on_each_pair's_order": {"agree": 3, "disagree": 0}}, "all methods": {"on_each_member's_sign": {"agree": 3, "disagree": 0}, "on_each_pair's_order": {"agree": 3, "disagree": 0}}, "rev-vdW-DF2 against r²SCAN+rVV10": {"on_each_member's_sign": {"agree": 3, "disagree": 0}, "on_each_pair's_order": {"agree": 3, "disagree": 0}, "mean_difference": -0.0867, "mean_absolute_difference_as_percent_of_the_mean_size": 15.3, "mean_absolute_difference_in_changes_between_members_as_percent_of_their_mean_size": 15.6}, "HSE06-D3(BJ) against r²SCAN+rVV10": {"on_each_member's_sign": {"agree": 3, "disagree": 0}, "on_each_pair's_order": {"agree": 3, "disagree": 0}, "mean_difference": -0.0333, "mean_absolute_difference_as_percent_of_the_mean_size": 5.9, "mean_absolute_difference_in_changes_between_members_as_percent_of_their_mean_size": 14.1}, "ωB97M-V against r²SCAN+rVV10": {"on_each_member's_sign": {"agree": 3, "disagree": 0}, "on_each_pair's_order": {"agree": 3, "disagree": 0}, "mean_difference": -0.0367, "mean_absolute_difference_as_percent_of_the_mean_size": 6.5, "mean_absolute_difference_in_changes_between_members_as_percent_of_their_mean_size": 1.6}, "RPBE against r²SCAN+rVV10": {"on_each_member's_sign": {"agree": 3, "disagree": 0}, "on_each_pair's_order": {"agree": 3, "disagree": 0}, "mean_difference": -0.127, "mean_absolute_difference_as_percent_of_the_mean_size": 22.4, "mean_absolute_difference_in_changes_between_members_as_percent_of_their_mean_size": 43.8}}}]}